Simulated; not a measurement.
{"formula": "LaYInSn", "space_group": "Amm2", "property": "Bader charges", "method": {"name": "r²SCAN, with Bader's analysis of the density", "program": "our DFT code", "known_error": "In our tests on over 100 crystals, our DFT code's and VASP's mean charges of an element differed by 0.01 e in the median, and by about 0.3 e at most, in perchlorates, where our DFT code's match a calculation with all the electrons."}, "notes": ["A Bader charge is not an oxidation state: in a salt it's usually smaller, and in an alloy it also counts how the atoms share the space.", "Our own script averages the atoms' charges, and gives any maximum of the density on a bond between two like atoms of a non-metal or metalloid to those atoms.", "Electrons between the atoms, as in an electride, count as an atom's unless the density has a maximum there.", "The values leave out spin–orbit coupling."], "caution": "The crystal's structure or ground state is in some doubt; see the notes after the results.", "structure": {"cell": {"a": 4.411, "b": 4.682, "c": 11.765}, "sites": [["La", "2a", 0, 0, 0], ["Y", "2b", 0.5, 0, 0.275], ["In", "2b", 0.5, 0, 0.5576], ["Sn", "2a", 0, 0, 0.7234]], "relaxed_in": "r²SCAN", "starting_structure": "a calculated one from the Alexandria database"}, "values": {"mean_charges_e": {"La": 1.3, "Y": 1.55, "In": -1.25, "Sn": -1.6}, "mean_basin_volumes_Å3": {"La": 26.2, "Y": 20.1, "In": 35.5, "Sn": 39.7}}, "ground_state": {"method": "r²SCAN", "program": "our DFT code", "energy_above_hull_meV_per_atom": 64, "magnetic_order": "ferromagnetic", "kind_of_order_is_decided_in_this_method": false}, "notes_on_the_results": {"notes": ["The remaining notes are on the crystal's structure and ground state.", "The magnetic order is undecided, since a rougher run with opposed spins, which are slight within the atomic spheres, ended near or below parallel spins and wasn't followed up. DFT often gives a metal weak moments that the real one lacks, so this one's may not be real."]}, "run_times": {"this_property": ["Our DFT code, r²SCAN single point with Bader charges (4 atoms, 1,760 k-points, spin-polarised): 71 s on 16 vCPUs (AMD EPYC)."]}}